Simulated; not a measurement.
{"formula": "La2AgSbS5", "space_group": "Cmc2_1", "property": "orbital make-up of the electronic states", "method": {"name": "r²SCAN, with Löwdin's projections of the states", "program": "our DFT code", "known_error": "In our tests on 61 crystals, our DFT code and VASP agreed within 0.05 eV on a centre and 1 point on a share nine times in ten, but another choice of orbitals often changes a share by 10 to 60% of itself, and typically moves a centre by 0.1 eV, or by 0.3 for an early metal's d and 0.7 for a metal's p."}, "notes": ["Our DFT code projects the states on free atoms' orbitals, made orthogonal by Löwdin's method, and our own script averages over energy, so counts and shares are approximate.", "A shell's centre is the mean energy of the middle 80% of its filled states, over all its element's atoms, and its marks are the means around their 10% and 90% points. Its count includes its share of the bonds, so a formally empty shell has one too.", "Energies are from the valence-band top, and states are counted down to −12 eV, or −17 for La 5d, Sb 5s, Sb 5p and S 3p. A shell may have gaps between its marks, so its centre is a mean and needn't be a level. Weight in a distant band can pull a mark far out, and the centre too.", "The shares of the highest filled and the lowest empty state are means over any states that are degenerate with them. Those within 0.3 eV can differ, since a flatter band nearby can outweigh that state.", "The rest of the states lies in shells that aren't named, such as most elements' outer s, or in no orbital, as between the atoms. Most metals' empty p shells aren't projected on, so their neighbours' counts and shares take in part of that weight.", "The d shell of La is wide enough to take in part of the neighbours' states, so its weight in the filled states can be too high.", "The f shell of La is empty in the free atom, so its count is mixed in from other states, and its weight in the filled states depends much on the projection.", "r²SCAN puts the empty f levels of La too low, so their share of the lowest empty states can be too high.", "These states are calculated without spin–orbit coupling, which would split Sb 5p.", "The remaining notes are on the crystal's structure and ground state.", "r²SCAN puts Cu's and Ag's filled d levels too high, so such a compound's gap is typically 0.6 to 1.1 eV too narrow, and can close."], "structure": {"cell": {"a": 4.101, "b": 17.599, "c": 11.69}, "sites": [["Ag", "4a", 0, 0.2243, 0], ["La", "4a", 0, 0.1148, 0.3344], ["La", "4a", 0, 0.1342, 0.7137], ["Sb", "4a", 0, 0.4143, 0.5187], ["S", "4a", 0, 0.021, 0.1103], ["S", "4a", 0, 0.289, 0.36], ["S", "4a", 0, 0.3111, 0.693], ["S", "4a", 0, 0.3646, 0.031], ["S", "4a", 0, 0.4837, 0.3191]], "relaxed_in": "r²SCAN", "starting_structure": "a calculated one from the Alexandria database"}, "values": {"filled_shells": {"Ag 4d": {"electrons_per_atom": 9.8, "centre_eV": -4.17, "lower_mark_eV": -5.0, "upper_mark_eV": -2.2}, "La 5d": {"electrons_per_atom": 1.7, "centre_eV": null, "lower_mark_eV": null, "upper_mark_eV": -1.7}, "La 4f": {"electrons_per_atom": 0.2, "centre_eV": -2.18, "lower_mark_eV": -4.0, "upper_mark_eV": -0.8}, "Sb 5s": {"electrons_per_atom": 1.9, "centre_eV": -8.42, "lower_mark_eV": -13.9, "upper_mark_eV": -0.6}, "Sb 5p": {"electrons_per_atom": 2.4, "centre_eV": null, "lower_mark_eV": null, "upper_mark_eV": -2.3}, "S 3p": {"electrons_per_atom": 4.7, "centre_eV": -3.04, "lower_mark_eV": -5.1, "upper_mark_eV": -1.3}}, "shares_within_0.3_eV_of_the_valence_band_top_percent": {"S 3p": 64, "Sb 5s": 16, "Sb 5p": 6, "La 5d": 5, "La 4f": 3, "Ag 4d": 2, "the rest": 5}, "shares_within_0.3_eV_of_the_conduction_band_bottom_percent": {"Sb 5p": 29, "S 3p": 25, "La 5d": 17, "La 4f": 6, "Ag 4d": 2, "Sb 5s": 1, "the rest": 20}, "shares_of_the_highest_filled_state_percent": {"S 3p": 64, "Sb 5s": 15, "Sb 5p": 7, "La 5d": 3, "La 4f": 3, "Ag 4d": 2, "the rest": 6}, "shares_of_the_lowest_empty_state_percent": {"Sb 5p": 30, "S 3p": 21, "La 5d": 20, "La 4f": 4, "Ag 4d": 3, "Sb 5s": 1, "the rest": 22}}, "ground_state": {"method": "r²SCAN", "program": "our DFT code", "energy_above_hull_meV_per_atom": 95, "magnetic_order": "none"}, "notes_on_the_results": {"notes": ["Part of La 5d lies far down, among the s bands, which pull its lower mark down to −12.4 eV, and can pull its centre too, which comes out at −4.19 eV, so neither is given as a value.", "Part of Sb 5p lies far down, among the s bands, which pull its lower mark down to −12.4 eV, and can pull its centre too, which comes out at −5.31 eV, so neither is given as a value."]}, "run_times": {"this_property": ["Our DFT code, r²SCAN single point with density of states (18 atoms, 192 k-points, 980-point k-mesh for the density of states): 2.5 min on 16 vCPUs (AMD EPYC)."]}}